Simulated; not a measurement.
{"formula": "Zn2AlO2N", "space_group": "Cmc2_1", "property": "infrared spectrum", "method": {"name": "r²SCAN, from the harmonic vibrations at Γ and the Born charges", "program": "dft", "known_error": "In our tests of r²SCAN on 200 measured infrared and Raman lines of 41 crystals, half of the frequencies were within 1.6% and nine in ten within 7%, soft ones worst, but no intensity was compared with a measurement."}, "notes": ["By symmetry, the optical modes are 8A2, seen in Raman spectra alone; and 9A1 + 7B1 + 9B2, seen in both Raman and infrared spectra.", "Only a few kinds of bond are examined in naming a mode's motion, so it may also stretch others.", "The lines are at their harmonic, transverse frequencies. Stability away from Γ wasn't calculated. Intensities are areas, averaged over directions and for a mole of the formula as it's written. A relative one has the largest as 100, and is null where symmetry forbids the line. Brackets give the direction of the field that is absorbed. Only the main shares of the kinetic energy are given.", "The remaining notes are on the crystal's structure and ground state.", "The gap of an oxide of Zn, Cd, In or tetravalent Sn in r²SCAN is often half the real one."], "caution": "Some of these results are doubtful; see the notes after them.", "values": {"infrared_active_lines": 25, "strongest_line_cm-1": 598, "its_intensity_km_per_mol": 555, "total_intensity_km_per_mol": 3906, "highest_polar_longitudinal_frequency_cm-1": 852, "lines": [{"frequency_cm-1": 116, "symmetry": "A2", "relative_intensity": null, "raman_active": true, "kinetic_energy": "Zn 84%"}, {"frequency_cm-1": 118, "symmetry": "A1 (∥ c)", "relative_intensity": 0, "raman_active": true, "kinetic_energy": "Zn 82%"}, {"frequency_cm-1": 147, "symmetry": "B1 (∥ a)", "relative_intensity": 0, "raman_active": true, "kinetic_energy": "Zn 96%"}, {"frequency_cm-1": 153, "symmetry": "A2", "relative_intensity": null, "raman_active": true, "kinetic_energy": "Zn 94%"}, {"frequency_cm-1": 174, "symmetry": "B2 (∥ b)", "relative_intensity": 2, "raman_active": true, "kinetic_energy": "Zn 85%"}, {"frequency_cm-1": 179, "symmetry": "A2", "relative_intensity": null, "raman_active": true, "kinetic_energy": "Zn 92%"}, {"frequency_cm-1": 193, "symmetry": "B2 (∥ b)", "relative_intensity": 0, "raman_active": true, "kinetic_energy": "Zn 90%"}, {"frequency_cm-1": 198, "symmetry": "A1 (∥ c)", "relative_intensity": 6, "raman_active": true, "kinetic_energy": "Zn 82%"}, {"frequency_cm-1": 204, "symmetry": "B1 (∥ a)", "relative_intensity": 0, "raman_active": true, "kinetic_energy": "Zn 97%"}, {"frequency_cm-1": 248, "symmetry": "A1 (∥ c)", "relative_intensity": 27, "raman_active": true, "kinetic_energy": "Zn 44%, Al 30%"}, {"frequency_cm-1": 304, "symmetry": "B2 (∥ b)", "relative_intensity": 26, "raman_active": true, "kinetic_energy": "Zn 41%, Al 31%, O 18%"}, {"frequency_cm-1": 315, "symmetry": "B1 (∥ a)", "relative_intensity": 30, "raman_active": true, "kinetic_energy": "Al 38%, Zn 32%, O 27%"}, {"frequency_cm-1": 329, "symmetry": "A2", "relative_intensity": null, "raman_active": true, "kinetic_energy": "Al 48%, O 36%, Zn 16%"}, {"frequency_cm-1": 359, "symmetry": "A1 (∥ c)", "relative_intensity": 0, "raman_active": true, "kinetic_energy": "O 39%, Al 35%, Zn 21%"}, {"frequency_cm-1": 398, "symmetry": "A2", "relative_intensity": null, "raman_active": true, "kinetic_energy": "O 91%"}, {"frequency_cm-1": 403, "symmetry": "A1 (∥ c)", "relative_intensity": 99, "raman_active": true, "kinetic_energy": "O 70%, Al 23%"}, {"frequency_cm-1": 405, "symmetry": "B1 (∥ a)", "relative_intensity": 10, "raman_active": true, "kinetic_energy": "O 96%"}, {"frequency_cm-1": 414, "symmetry": "B2 (∥ b)", "relative_intensity": 34, "raman_active": true, "kinetic_energy": "O 59%, Al 23%"}, {"frequency_cm-1": 453, "symmetry": "B2 (∥ b)", "relative_intensity": 47, "raman_active": true, "kinetic_energy": "O 67%, Al 20%"}, {"frequency_cm-1": 455, "symmetry": "B1 (∥ a)", "relative_intensity": 41, "raman_active": true, "kinetic_energy": "O 91%"}, {"frequency_cm-1": 464, "symmetry": "A2", "relative_intensity": null, "raman_active": true, "kinetic_energy": "O 92%"}, {"frequency_cm-1": 476, "symmetry": "A1 (∥ c)", "relative_intensity": 3, "raman_active": true, "kinetic_energy": "O 71%, Al 27%"}, {"frequency_cm-1": 493, "symmetry": "B2 (∥ b)", "relative_intensity": 1, "raman_active": true, "kinetic_energy": "O 54%, Al 40%"}, {"frequency_cm-1": 564, "symmetry": "A2", "relative_intensity": null, "raman_active": true, "kinetic_energy": "N 79%"}, {"frequency_cm-1": 598, "symmetry": "B1 (∥ a)", "relative_intensity": 100, "raman_active": true, "kinetic_energy": "N 70%, Al 21%"}, {"frequency_cm-1": 619, "symmetry": "B2 (∥ b)", "relative_intensity": 53, "raman_active": true, "kinetic_energy": "O 76%, Al 21%", "motion": "stretches Al–O"}, {"frequency_cm-1": 632, "symmetry": "A2", "relative_intensity": null, "raman_active": true, "kinetic_energy": "O 56%, Al 33%", "motion": "stretches Al–O"}, {"frequency_cm-1": 641, "symmetry": "B1 (∥ a)", "relative_intensity": 36, "raman_active": true, "kinetic_energy": "O 61%, Al 20%, N 17%", "motion": "stretches Al–O"}, {"frequency_cm-1": 645, "symmetry": "A1 (∥ c)", "relative_intensity": 0, "raman_active": true, "kinetic_energy": "O 67%, N 20%", "motion": "stretches Al–O"}, {"frequency_cm-1": 659, "symmetry": "A1 (∥ c)", "relative_intensity": 49, "raman_active": true, "kinetic_energy": "N 66%, Al 21%", "motion": "stretches Al–N"}, {"frequency_cm-1": 717, "symmetry": "B2 (∥ b)", "relative_intensity": 47, "raman_active": true, "kinetic_energy": "N 69%, Al 26%", "motion": "stretches Al–N"}, {"frequency_cm-1": 778, "symmetry": "B2 (∥ b)", "relative_intensity": 23, "raman_active": true, "kinetic_energy": "N 86%", "motion": "stretches Al–N"}, {"frequency_cm-1": 782, "symmetry": "A1 (∥ c)", "relative_intensity": 70, "raman_active": true, "kinetic_energy": "N 74%, Al 25%", "motion": "stretches Al–N"}]}, "structure": {"cell": {"a": 9.463, "b": 5.531, "c": 5.169}, "sites": [["Zn", "8b", 0.1594, 0.1751, 0], ["Al", "4a", 0, 0.3406, 0.4963], ["O", "8b", 0.1551, 0.1761, 0.6045], ["N", "4a", 0, 0.3548, 0.1405]], "relaxed_in": "r²SCAN", "starting_structure": "a calculated one from the Alexandria database"}, "ground_state": {"method": "r²SCAN", "program": "dft", "energy_above_hull_meV_per_atom": 10, "magnetic_order": "none"}, "notes_on_the_results": {"notes": ["The second strongest line, at 403 cm⁻¹, is 99% as strong as the strongest, so a small error could make them change places.", "The Born charges, as means over directions and each element's atoms, are 2.05 for Zn, 2.53 for Al, −2.20 for O and −2.22 for N."]}, "run_times": {"this_property": ["r²SCAN DFPT Γ-point phonons, permittivity and Born charges with their ground state (12 atoms, 120 k-points, further k-points of its own for the field's response): 38 s on 16 vCPUs (AMD EPYC)."]}}